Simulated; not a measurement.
{"formula": "Tl4CdI6", "space_group": "P4/mnc", "property": "relaxed structure and ground state", "method": {"name": "SCAN", "program": "VASP 6.6.1", "in_general": "The crystal is relaxed with density functional theory in VASP, a plane-wave PAW code, using SCAN, a meta-GGA functional, with spin. DFT starts from a learned potential's guess (PET-MAD or PET-OMat) where that lies near the starting structure, and from the starting structure too where the guess goes far. A few collinear magnetic orders are tried wherever a moment survives, and the relaxation keeps the starting symmetry unless such an order lowers it. All this is at 0 K, for perfectly ordered crystals, without zero-point energy, spin–orbit coupling, a Hubbard U or long-range dispersion forces. VASP gives the energies, forces and stresses, and our own optimiser moves the atoms and the cell, with the stress corrected for the finite cutoff.", "caveats": ["Spin–orbit coupling, which is left out, may narrow this gap. In our tests on 202 insulators with thallium, pooled over methods from PBE and r²SCAN to hybrids and G₀W₀, it took 0.15 eV off the gap in the median, and up to 1.0."]}, "structure": {"cell": {"a": 9.256, "c": 9.758}, "sites": [["Tl", "8g", 0.1508, 0.6508, 0.25], ["Cd", "2a", 0, 0, 0], ["I", "4e", 0, 0, 0.2913], ["I", "8h", 0.1373, 0.3103, 0]], "relaxed_in": "SCAN", "starting_structure": "a measured one from the Crystallography Open Database", "before_relaxation": {"space_group": "P4/mnc", "cell": {"a": 9.229, "c": 9.605}, "sites": [["Tl", "8g", 0.1466, 0.6466, 0.25], ["Cd", "2a", 0, 0, 0], ["I", "4e", 0, 0, 0.289], ["I", "8h", 0.1411, 0.3157, 0]]}}, "values": {"volume_Å3_per_atom": 38.0, "density_g_per_cm3": 6.72, "formation_energy_eV_per_atom": -0.679, "band_gap_eV": 2.42, "least_direct_gap_eV": 2.42, "magnetic_order": "none"}, "measured": ["Measured at an unlisted temperature: a = 9.229 Å and c = 9.605 Å (Wang et al., Crystal Growth & Design, 2014; COD 4510234). The relaxed volume is 2.2% larger. In the measured cell, the relaxed fractional coordinates put every atom within 0.07 Å of its measured place."], "notes_on_the_results": {"notes": ["Relaxed Tl₄CdI₆: space group P4/mnc, 22 atoms in the primitive cell, 38.00 Å³ per atom, 6.72 g/cm³", "Neighbours: Tl has 8 I at 3.46 to 3.99 Å and 1 Tl at 3.95 Å. Cd has 6 I (2 at 2.84 and 4 at 3.14 Å) [CdI₆ octahedron, uneven bonds]. I1 has 1 Cd at 2.84 Å and 4 Tl at 3.54 Å. I2 has 1 Cd at 3.14 Å and 6 Tl (2 at 3.46, 2 at 3.63 and 2 at 3.99 Å).", "Formation energy: −0.679 eV per atom, from hcp Tl (space group P6_3/mmc), hcp Cd (space group P6_3/mmc) and solid I₂ (space group Cmce).", "Magnetism: no moments survive from a start with parallel spins.", "Band gap (SCAN): 2.42 eV, direct, at Γ. Spin–orbit coupling, which is left out, may narrow this gap. In our tests on 202 insulators with thallium, pooled over methods from PBE and r²SCAN to hybrids and G₀W₀, it took 0.15 eV off the gap in the median, and up to 1.0."]}, "run_times": {"this_calculation": ["VASP, SCAN single point (22 atoms, 8 k-points, spin-polarised, light settings): 14 min on 4 vCPUs (AMD EPYC).", "The learned potential PET-OMat, finite-difference Hessian to precondition DFT's relaxation, 2 runs (22 atoms): 8 to 10 s each on 4 vCPUs (Intel Xeon).", "VASP, SCAN relaxation, 2 runs (22 atoms): 14 min (36 k-points, 3 steps) and 21 min (8 k-points, 5 steps) on 16 vCPUs (AMD EPYC).", "VASP, SCAN single point with band energies (22 atoms, 3×3×3 k-mesh, bands at 57 k-points): 30 min on 16 vCPUs (AMD EPYC).", "Together these used 18 vCPU-hours."]}}